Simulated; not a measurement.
{"formula": "Rb2CeAcTe4", "space_group": "P2/m", "property": "refractive index and optical absorption", "method": {"name": "r²SCAN+rVV10 by independent particles, moved to HSE06's gap, without excitons, local fields, phonons or spin–orbit coupling", "program": "dft", "known_error": "We have no test on magnets, and in our tests on 54 other crystals with direct gaps over 1.2 eV, it missed the refractive index measured below the gap by 3% on average."}, "notes": ["Spin–orbit coupling, which is left out, splits a partly filled f shell, and may change the gap and this spectrum markedly.", "The onsets share the error of HSE06's gap. We have no test on such magnets, and in our tests on 44 magnetic insulators of 3d metals HSE06 missed the measured gap by 0.7 eV on average.", "The remaining notes are on the crystal's structure and ground state.", "r²SCAN leaves the 4f electron of trivalent Ce at the Fermi level, which can make an insulator a metal. A partly filled 4f shell has several states in r²SCAN, and a calculation can end in one that is up to 0.1 eV per atom above the lowest.", "r²SCAN+rVV10 can choose the wrong magnetic order, or give one to a crystal that really has none."], "caution": "Some of these results are doubtful; see the notes after them.", "structure": {"cell": {"a": 8.248, "b": 4.762, "c": 8.864, "beta": 108.06}, "sites": [["Rb", "1a", 0, 0, 0], ["Rb", "1e", 0.5, 0.5, 0], ["Ce", "1f", 0, 0.5, 0.5], ["Ac", "1g", 0.5, 0, 0.5], ["Te", "2m", 0.2281, 0, 0.7097], ["Te", "2n", 0.253, 0.5, 0.2852]], "relaxed_in": "r²SCAN+rVV10", "starting_structure": "a calculated one from the Alexandria database"}, "values": {"refractive_index_at_long_wavelengths": 2.22, "electronic_permittivity": 4.94, "refractive_index_at_589_nm": 2.35, "refractive_index_at_589_nm_by_polarisation": {"perpendicular to the ab plane": 2.25, "along b": 2.39, "along a": 2.39}, "birefringence_at_long_wavelengths": 0.109, "birefringence_at_589_nm": 0.146, "abbe_number": null, "onset_of_direct_absorption_at_1_per_μm_eV": 3.36, "onset_above_band_gap_eV": 0.98, "onset_of_direct_absorption_at_10_per_μm_eV": 3.9, "direct_absorption_at_589_nm_per_μm": 0, "efficiency_of_an_ideal_solar_cell_0.5_μm_thick_by_direct_absorption_percent": 3.1}, "ground_state": {"method": "r²SCAN+rVV10", "program": "dft", "energy_above_hull_meV_per_atom": 4, "magnetic_order": "antiferromagnetic"}, "notes_on_the_results": {"notes": ["Every transition is moved up by 1.32 eV, which makes the least direct gap 2.40 eV, as in HSE06. That is also its band gap, to within 0.02 eV.", "The transition across r²SCAN+rVV10's least direct gap is forbidden or nearly so: its Kane energy 2|p|²/m is under 0.01 eV. The first transition at that point whose mean Kane energy is 1 eV or more lies 2.04 eV higher.", "Direct absorption that is under 1 per μm, but can still matter in a thick piece, begins at the least direct gap of 2.40 eV.", "Some polarisation reaches 1 per μm at 3.33 eV, and at 3.44 eV all of them do, a spread of 0.11 eV. The first polarisation lies along b and the last nearly perpendicular to the ab plane, 90° apart.", "Up to 9 eV, the mean ε₂, smoothed by 0.1 eV, has peaks of 7.0 at 4.4 eV and 8.7 at 6.8 eV.", "The mean index rises by 0.1059 from 656 to 486 nm, for an Abbe number of 12.7, which doesn't count, since the crystal absorbs at or near those wavelengths.", "Sunlight (AM1.5G) offers 7.7 mA/cm² above the band gap of 2.38 eV, of which a film 500 nm thick on a mirror, with no reflection at its front, absorbs 1.7. With only the radiative loss of a perfect absorber with that gap, a film's efficiency would be 3.1%. That is as uncertain as the absorption near the edge.", "The shift exceeds the gap that it corrects, so the strength of the absorption near the edge is uncertain. Where that absorption is strong, the index is uncertain too, even at long wavelengths. In a magnet one shift for all transitions is crude, and those within an ion's own shell, which colour many such crystals, are missing. If p, d or f levels of Te form a band edge, spin–orbit coupling mixes them, which can brighten a weak or forbidden transition, though not one that parity forbids, and can shrink the spread between polarisations. r²SCAN+rVV10 misplaces the f levels of Ce, so the transitions from or to them are unreliable.", "The remaining notes are on the crystal's structure and ground state.", "Beside the open 4f shell of trivalent Ce, the gap in r²SCAN+rVV10 usually opens at the 4f levels, and one of this size was typically a third of HSE06's in our tests."]}, "run_times": {"this_property": ["HSE06 single point with band energies (16 atoms, 6 k-points, bands at 5 k-points, spin-polarised): 4.2 min on 32 vCPUs (Intel Xeon).", "r²SCAN+rVV10 single point with independent-particle optics, 2 runs (16 atoms, 64 k-points, spin-polarised): 47 s (1 k-point for the optics, 77 empty bands) and 77 min (158 empty bands, k·p interpolation between the k-points) on 16 vCPUs (AMD EPYC).", "Together these used 23 vCPU-hours."]}}